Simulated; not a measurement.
{"formula": "MgTiI4", "space_group": "P2/m", "property": "refractive index and optical absorption", "method": {"name": "r²SCAN+U+rVV10 by independent particles, moved to HSE06's gap, without excitons, local fields, phonons or spin–orbit coupling", "program": "dft", "known_error": "We have no test on magnets, and in our tests on 54 other crystals with direct gaps over 1.2 eV, it missed the refractive index measured below the gap by 3% on average."}, "notes": ["In a magnet one shift for all transitions is crude, and those within an ion's own shell, which colour many such crystals, are missing. Local fields would lower the index and the absorption most for light polarised perpendicular to its layers. In our tests on four layered semiconductors, that index less the one within the layers was 0.2 to 0.6 too high, so a large birefringence may be half the real one, and a small one many times too small or of the wrong sign. If p, d or f levels of I form a band edge, spin–orbit coupling mixes them, which can brighten a weak or forbidden transition, though not one that parity forbids, and can shrink the spread between polarisations.", "The onsets share the error of HSE06's gap. In our tests on 44 magnetic insulators of 3d metals, HSE06 missed the measured gap, mostly an edge of absorption, by 0.7 eV on average, and was usually too wide.", "The remaining notes are on the crystal's structure and ground state.", "In our tests on five chlorides and bromides, the gap in r²SCAN with a U was up to 1.5 eV too narrow.", "r²SCAN+U+rVV10 can choose the wrong magnetic order, or give one to a crystal that really has none."], "caution": "Some of these results are doubtful; see the notes after them.", "values": {"refractive_index_at_long_wavelengths": 2.09, "electronic_permittivity": 4.39, "refractive_index_at_589_nm": 2.17, "refractive_index_at_589_nm_by_polarisation": {"perpendicular to the ab plane": 2.12, "along a": 2.19, "along b": 2.2}, "birefringence_at_long_wavelengths": 0.062, "birefringence_at_589_nm": 0.08, "abbe_number": null, "onset_of_direct_absorption_at_1_per_μm_eV": 2.73, "onset_above_band_gap_eV": 0.23, "onset_of_direct_absorption_at_10_per_μm_eV": 4.59, "direct_absorption_at_589_nm_per_μm": 0, "efficiency_of_an_ideal_solar_cell_0.5_μm_thick_by_direct_absorption_percent": 3.3}, "structure": {"cell": {"a": 7.263, "b": 4.169, "c": 7.269, "beta": 109.46}, "sites": [["Mg", "1a", 0, 0, 0], ["Ti", "1e", 0.5, 0.5, 0], ["I", "2m", 0.2497, 0, 0.758], ["I", "2n", 0.2463, 0.5, 0.2415]], "relaxed_in": "r²SCAN+U+rVV10 (U = 1.4 eV on Ti)", "starting_structure": "a calculated one from the Open Quantum Materials Database"}, "ground_state": {"method": "r²SCAN+U+rVV10", "program": "dft", "energy_above_hull_meV_per_atom": 0, "magnetic_order": "antiferromagnetic"}, "notes_on_the_results": {"notes": ["Every transition is moved up by 0.43 eV, which makes the least direct gap 2.60 eV, as in HSE06. The band gap in HSE06 is 2.51 eV, and without phonons nothing is absorbed between the two.", "The transition across r²SCAN+U+rVV10's least direct gap is forbidden or nearly so: its Kane energy 2|p|²/m is under 0.01 eV. The first transition at that point whose mean Kane energy is 1 eV or more lies 1.92 eV higher.", "Some polarisation reaches 1 per μm at 2.71 eV, but from 2.88 to 3.41 eV none does, and only at 3.77 eV do they all. The first polarisation lies along b and the last nearly perpendicular to the ab plane, 90° apart. In between, the strongest absorption falls back to 0.00 per μm, at 3.12 eV.", "Up to 10 eV, the mean ε₂, smoothed by 0.1 eV, has a peak of 8.8 at 7.5 eV.", "The mean index rises by 0.0671 from 656 to 486 nm, for an Abbe number of 17.5, which doesn't count, since the crystal absorbs at or near those wavelengths.", "Sunlight (AM1.5G) offers 6.1 mA/cm² above the band gap of 2.51 eV, of which a film 500 nm thick on a mirror, with no reflection at its front, absorbs 1.6 by direct transitions. With only the radiative loss of a perfect absorber with that gap, a film's efficiency would be 3.3%.", "A weaker band lies below the main absorption, and the onset at 1 per μm may be either's."]}, "run_times": {"this_property": ["HSE06 single point with band energies, 2 runs (12 atoms, 24 k-points, bands at 6 k-points, spin-polarised): 83 s to 1.8 min each on 16 vCPUs (Intel Xeon).", "PBEsol+U single point, 2 runs (12 atoms, 6 k-points, spin-polarised): 13 to 14 s each on 4 vCPUs (Intel Xeon).", "PBEsol+U search for the lowest filling of the orbitals (12 atoms, 6 k-points, spin-polarised, light settings): 61 s on 4 vCPUs (Intel Xeon).", "r²SCAN+U+rVV10 single point with independent-particle optics (12 atoms, 105 k-points, 171 bands, k·p interpolation between the k-points, spin-polarised): 1.9 min on 16 vCPUs (Intel Xeon).", "r²SCAN+U+rVV10 single point with independent-particle optics (12 atoms, 105 k-points, 1 k-point for the optics, 35 empty bands, spin-polarised): 77 s on 16 vCPUs (Intel Xeon).", "Together these used 1.8 vCPU-hours."]}}